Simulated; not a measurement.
{"formula": "MnPt2Au", "space_group": "P4/mmm", "property": "Mössbauer parameters", "of": {"nucleus": "197Au"}, "method": {"name": "r²SCAN", "program": "dft", "known_error": "Those of linear gold(I) were 11 to 38% too small, and those of square-planar gold(III) up to 1.9 mm/s off, most of all where the measured one is near zero. These runs use the DFT code's usual PAW data, as the ground state did."}, "notes": ["The hyperfine field rests on the calculated magnetic order, leaves out its orbital and dipolar parts, which can be as large, and isn't given as a value. It has hardly been tested at this nucleus, and may be several times off.", "Spin–orbit coupling is left out, which can move the gradients at and beside Pt and Au. In our tests it moved some heavy elements' by next to nothing, and Bi's in Bi₂Se₃ by over half.", "The gradients are those of the magnetic state, whose order, uneven filling of the orbitals or slight distortion can give a site a gradient or an asymmetry that the structure's symmetry forbids.", "The remaining notes are on the crystal's structure and ground state.", "r²SCAN can give a metal moments that are too large, or that the real one lacks, and can choose the wrong order."], "caution": "The crystal's structure or ground state is in some doubt; see the notes after the results.", "structure": {"cell": {"a": 3.978, "c": 3.934}, "sites": [["Mn", "1a", 0, 0, 0], ["Pt", "2e", 0, 0.5, 0.5], ["Au", "1c", 0.5, 0.5, 0]], "relaxed_in": "r²SCAN", "starting_structure": "a calculated one from the Alexandria database"}, "values": {"sites": {"Au": {"isomer_shift_mm_per_s": null, "quadrupole_splitting_mm_per_s": -0.99, "Vzz_1e21_V_per_m2": -9.33, "asymmetry": 0, "Vzz_axis": "along c", "contact_hyperfine_field_T": null}}}, "ground_state": {"method": "r²SCAN", "program": "dft", "energy_above_hull_meV_per_atom": 38, "magnetic_order": "ferromagnetic", "kind_of_order_is_decided_in_this_method": false}, "notes_on_the_results": {"notes": ["The parameters are for atoms at rest. Velocities are for the γ ray of 77.3 keV. The splitting has the sign of eQVzz, for the ground level's tabulated quadrupole moment Q of +547 mb (Stone, IAEA, INDC(NDS)-0833, 2021).", "At Au the isomer shift comes out as +1.24 mm/s.", "At Au the calculation gives a contact hyperfine field of −83.4 T, counted as positive along the crystal's net spin moment.", "By Löwdin's projections in the DFT code, Au's d orbitals hold 9.65 electrons, and dxy + dx²−y² − (dxz + dyz)/2 − dz² is +0.02, with z along the axis of Vzz. These counts move charge from anions to cations, so they compare only between sites with like neighbours, and to about 0.03 electron. A positive imbalance makes Vzz more positive, but uneven p orbitals, which aren't counted, often outweigh it.", "The isomer shift is against a source in Pt, from the density at the nucleus by a straight line that is fitted to the measured shifts of 12 sites. It misses those by nearly a fifth of their range, so the shift isn't given as a value.", "The remaining notes are on the crystal's structure and ground state.", "The magnetic order is undecided, since the lowest states are too close to rank with confidence."]}, "run_times": {"this_property": ["r²SCAN single point with electric field gradients (4 atoms, 15,680 k-points, spin-polarised): 41 s on 16 vCPUs (Intel Xeon).", "r²SCAN single point with electric field gradients on a coarser k-mesh as a check (4 atoms, 6,300 k-points, spin-polarised): 97 s on 4 vCPUs (Intel Xeon).", "r²SCAN single point (4 atoms, 3,528 k-points, spin-polarised): 92 s on 4 vCPUs (AMD EPYC).", "Together these used 24 vCPU-minutes."]}}